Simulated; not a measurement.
{"formula": "CuTeF6", "space_group": "P-1", "property": "a calculation that gave no result", "of": {"calculation": "magnetocrystalline anisotropy", "settings": {"functional": "r2SCAN", "self-consistent": false}}, "method": {"name": "magnetocrystalline anisotropy, for the crystal as relaxed in r²SCAN+U (U = 3 eV on Cu)", "program": "dft"}, "notes": ["The remaining notes are on the crystal's structure and ground state.", "In our tests on five chlorides and bromides, the gap in r²SCAN with a U was up to 1.5 eV too narrow. We have tested no fluoride, whose gap may be several eV too narrow.", "r²SCAN+U can choose the wrong magnetic order, or give one to a crystal that really has none.", "With a U, an order of the d orbitals can distort a crystal far more than it really does."], "structure": {"cell": {"a": 5.148, "b": 5.263, "c": 5.566, "alpha": 63.34, "beta": 64.61, "gamma": 60.79}, "sites": [["Cu", "1a", 0, 0, 0], ["Te", "1h", 0.5, 0.5, 0.5], ["F", "2i", 0.1182, 0.3817, 0.75], ["F", "2i", 0.2352, 0.893, 0.2406], ["F", "2i", 0.3883, 0.7536, 0.7485]], "relaxed_in": "r²SCAN+U (U = 3 eV on Cu)", "starting_structure": "a calculated one from the Alexandria database"}, "ground_state": {"method": "r²SCAN+U", "program": "dft", "energy_above_hull_meV_per_atom": 119, "magnetic_order": "antiferromagnetic"}, "notes_on_the_results": {"notes": ["The anisotropy is not settled, since second variation couldn't be solved, and self-consistent runs alone aren't made for an order of so low a symmetry. The finest k-mesh has 75 points, with a smearing of 0.05 eV.", "The remaining notes are on the crystal's structure and ground state.", "The crystal's relaxation began in space group R-3 with 8 atoms in the primitive cell, and didn't keep that symmetry."]}, "run_times": {"this_calculation": ["r²SCAN single point with force-theorem magnetic anisotropy, stopped by an error (16 atoms, 60 k-points, spin-polarised): 28 s on 16 vCPUs (AMD EPYC).", "r²SCAN single point, 2 runs (16 atoms, spin-polarised): 13 s (75 k-points) and 18 s (60 k-points) on 16 vCPUs (AMD EPYC).", "pymatgen, Ewald sums of magnetic dipoles: 1 s on 4 vCPUs (AMD EPYC).", "Together these used 16 vCPU-minutes."]}}